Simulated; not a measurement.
{"defect": "interstitial H", "place": "6.2 Å into the Ge from interface 1, Ge(111) under GeO₂", "stack": "GeO₂ on Ge(111)", "series": ["interstitial H in a stack of GeO₂ on Ge(111), by its depth at interface 1, Ge(111) under GeO₂"], "model": "The clean cell has 187 atoms and is 12.0 × 10.6 Å in the plane. It repeats 16 Å of Ge and 12 Å of amorphous GeO₂, with no vacuum. In the plane the Ge has r²SCAN's lattice constant (a = 5.677 Å). The film is one small, fully bonded network of about 3.7 g/cm³, which stands in for the glass. The channel's atoms with one, two and three bonds to O number 7, 0 and 1 at interface 1, and 7, 0 and 1 at interface 2. The cell is one of 48 networks that were annealed by switching bonds under a model of springs, with four H atoms on chosen sorts of site. The learned potential PET-MAD relaxed the lowest, and r²SCAN chose among eight for a low energy, a clean gap, a small field in the channel and a usual density. The cell was aged until 47 anneals and pushes with PET-MAD proposed nothing that r²SCAN put 0.01 eV lower. r²SCAN then relaxed its atoms and its period. A real interface has many local structures, and this is only one.", "method": "Plane-wave PAW DFT in our DFT code, with waves that fade out about a cutoff of 510 eV and end at 561, the one k-point (¼, ¼, ¼) and 0.01 eV of Gaussian smearing. The meta-GGA r²SCAN and the screened hybrid HSE06 each relaxed all the atoms, at a fixed lattice. The learned potential PET-MAD, which knows no charge, relaxed 64 starts near this site and proposed 26 forms. Rough neutral single points, and then the relaxed states' orbitals, suggested which charges could be stable with the Fermi level between about -0.3 and 1.1 eV on HSE06's scale below. No charge past ±4 was tried, nor past ±2 in a cell that differs from the clean one only by an O atom or an added H. r²SCAN relaxed the likeliest forms, and some that were built by rule, with the charge +1, 0 or −1. In each charge that it held, it also relaxed any new form among the lowest two that another learned potential found from those forms and 32 or more distortions. That search had two rounds, whose starts and forms are counted together, repeats included. The second had more and other distortions, and handed up to twice as many forms to r²SCAN. HSE06 relaxed the lowest of them and further starts, with the charge +1, 0 or −1. Each charge's lowest state was then solved again, in every functional, with a free spin and a search for lower electronic states. A charge counts only if it stays at the defect. Its periodic images are removed by this study's own solution of Komsa and Pasquarello's model, with a Gaussian charge and a fitted dipole between layers of calculated permittivity, lined up at the far atoms. As a check, HSE06 relaxed each state again in a cell of twice the area, without that search. A layer's band edges are calculated apart, in the same functional on a k-mesh, and lined up by the potential at its inner atoms. They are the bulk material's, and lack a thin layer's confinement, though a monolayer's are those of the lone sheet. A crystal's have r²SCAN's shift from spin–orbit coupling, which nothing else has, and a glass's lie in the tails of its bands. No energy has vibrations or temperature.", "known_errors": "Against 10 measured levels of dangling bonds at Si and SiC under SiO₂, HSE06 was 0.58 eV off on average (28% of the gap). That failed our check, as it did no better between like cases than predicting no change. On Si its +1/0 levels were on average 0.31 eV too low (28%), and its 0/−1 levels 0.13 eV too high (12%). On SiC those of a C adatom over a second-layer C, which may not be the measured centre, were 2.01 eV too high (62%). Against 46 measured levels of main-group defects in bulk crystals, placed in the middle of such stacks' channels, HSE06 gave a value for 43, and was 0.13 eV off on average (7% of the gap). That missed our marks, but beat predicting no change between like cases. Against 24 measured levels of transition metals placed likewise, HSE06 was 0.18 eV off on average (13% of the gap). That passed our check. Against 9 measured levels in insulators, which are less surely assigned, HSE06 gave a value for 7, and was 0.54 eV off on average (8% of the insulator's calculated gap), mostly too low. That missed our marks, but beat predicting no change between like cases. Against 36 measured valence offsets at insulators, HSE06 was 0.73 eV off on average (36% of their size), mostly too low. That missed our marks, but beat predicting no change between like cases. HSE06's isotropic hyperfine couplings were a median of 22% from 9 measured ones. That missed our marks, but beat predicting no change between like cases. This stack's HSE06 barrier for holes from Ge into amorphous GeO₂, as a mean over its interfaces, is 0.59 eV (15%) under the median of 3 laboratories' measurements, which span 0.9 eV. A 4×4 k-mesh moved r²SCAN's formation energies of seven defects by up to 0.03 eV (about 1%) in a stack on Si that is 12 Å wide, and a Si vacancy's by 0.18 eV (about 5%) in one of 11 Å. The search for forms had one round unless the method says two, and it can miss a lower one, above all in a glass. After one round, a harder search put some charge over 0.1 eV lower in r²SCAN in 18 of 70 random defects, by 0.55 eV on average (19% of those formation energies) and up to 1.3. After two, a third round did so in 8 of 50 others, by 0.47 eV on average (23% of those formation energies) and up to 1.0. A state with fewer than two unpaired electrons had our DFT code's light search for lower electronic states, and its standard one lowered none of 180 such states. In 139 defects, VASP's r²SCAN levels on the same structures differed by 0.02 eV on average (0.8% of the first layer's HSE06 gap).", "conventions": "Edges, levels and orbitals count from each functional's own valence edge of Ge, where that layer comes nearest to the defect. A formation energy has the Fermi level there, and exchanges atoms with H₂ molecules. Atoms keep their numbers in the clean stack. The near atoms' places count from the defect's centre, with z across the layers. Each is at its periodic image nearest that, so a bond may cross the cell's edge. An IAO charge is an atom's charge in our DFT code's intrinsic atomic orbitals. A distortion includes any shift of whole layers against each other, which so small a cell can exaggerate.", "band_edges_eV": {"HSE06": {"Ge": {"valence": 0.0, "conduction": 0.67}, "amorphous GeO₂": {"valence": -3.25, "conduction": 1.94}}, "HISS": {"Ge": {"valence": 0.0, "conduction": 0.93}, "amorphous GeO₂": {"valence": -3.74, "conduction": 2.54}}, "TASK": {"Ge": {"valence": 0.0, "conduction": 0.73}, "amorphous GeO₂": {"valence": -2.83, "conduction": 2.4}}, "r²SCAN": {"Ge": {"valence": 0.0, "conduction": 0.26}, "amorphous GeO₂": {"valence": -2.59, "conduction": 1.35}}, "G₀W₀ from HSE06, in the bulk crystal, on HSE06's scale, with no like correction to the defect's levels": {"known_error": "G₀W₀'s edges aren't shown to be better than the hybrids'.", "Ge": {"valence": -0.51, "conduction": 0.27}}}, "lowest held charges as the Fermi level rises through the gap of Ge": {"HSE06": ["+1", "−1"], "HISS": ["+1", "−1"], "TASK": ["+1", "−1"], "r²SCAN": ["+1", "−1"]}, "charge_transition_levels": [{"charges": "+1/0", "eV": {"HSE06": 0.51, "HISS": 0.7, "TASK": 0.41, "r²SCAN": 0.27}, "against Ge": {"in the gap": ["HSE06", "HISS", "TASK"], "over the conduction edge": ["r²SCAN"]}, "in_HSE06": {"both_charges_can_be_the_lowest": false, "mass_weighted_distortion_angstrom_root_u": 1.7, "from the edges of Ge, eV": {"over_valence": 0.51, "under_conduction": 0.16}, "from the edges of amorphous GeO₂, eV": {"over_valence": 3.76, "under_conduction": 1.43}, "at the fixed atoms of charge +1": {"vertical_level_eV": 0.57, "relaxation_energy_eV": 0.06}, "at the fixed atoms of charge 0": {"vertical_level_eV": 0.45, "relaxation_energy_eV": 0.06}, "eV in a cell of twice the area": 0.5}}, {"charges": "+1/−1", "eV": {"HSE06": 0.32, "HISS": 0.53, "TASK": 0.25, "r²SCAN": 0.16}, "against Ge": {"in the gap": ["HSE06", "HISS", "TASK", "r²SCAN"]}, "in_HSE06": {"both_charges_can_be_the_lowest": true, "mass_weighted_distortion_angstrom_root_u": 9.9, "note": "The two charges differ in their bonds, so the distortion and any relaxation energy include that rebonding, which may have a barrier.", "from the edges of Ge, eV": {"over_valence": 0.32, "under_conduction": 0.35}, "from the edges of amorphous GeO₂, eV": {"over_valence": 3.57, "under_conduction": 1.62}, "eV in a cell of twice the area": 0.33}}, {"charges": "0/−1", "eV": {"HSE06": 0.13, "HISS": 0.36, "TASK": 0.1, "r²SCAN": 0.04}, "against Ge": {"in the gap": ["HSE06", "HISS", "TASK", "r²SCAN"]}, "in_HSE06": {"both_charges_can_be_the_lowest": false, "mass_weighted_distortion_angstrom_root_u": 10.5, "note": "The two charges differ in their bonds, so the distortion and any relaxation energy include that rebonding, which may have a barrier.", "from the edges of Ge, eV": {"over_valence": 0.13, "under_conduction": 0.54}, "from the edges of amorphous GeO₂, eV": {"over_valence": 3.38, "under_conduction": 1.81}, "at the fixed atoms of charge −1": {"vertical_level_eV": -0.28, "relaxation_energy_eV": 0.41}, "eV in a cell of twice the area": 0.15}}], "U = E(q+1) + E(q−1) − 2E(q), in eV, by q": {"0": {"HSE06": -0.38, "HISS": -0.34, "TASK": -0.31, "r²SCAN": -0.22}}, "charge_states": [{"charge": "+1", "formation_energy_eV": {"HSE06": 1.23, "HISS": 1.11, "r²SCAN": 1.34}, "in_HSE06": {"net_spin_moment_mu_B": 0, "atoms": [{"atom": "H188", "bonds_angstrom": {"Ge61": 1.67, "Ge52": 1.674}, "bond_angles_degrees": [173.2], "iao_charge": -0.1}, {"atom": "Ge52", "bonds_angstrom": {"H188": 1.674, "Ge43": 2.436, "Ge45": 2.438, "Ge44": 2.469}, "bond_angles_degrees": [98.1, 101.7, 103.5, 114.3, 116.8, 118.1], "iao_charge": 0.18, "iao_charge_in_the_clean_stack": 0.0}, {"atom": "Ge61", "bonds_angstrom": {"H188": 1.67, "Ge71": 2.44, "Ge72": 2.457, "Ge67": 2.486}, "bond_angles_degrees": [99.2, 100.1, 102.7, 115.3, 116.8, 117.9], "iao_charge": 0.17, "iao_charge_in_the_clean_stack": 0.0}], "new_bonds_angstrom": {"Ge52–H188": 1.67, "Ge61–H188": 1.67}, "broken_bonds_angstrom": {"Ge52–Ge61": 3.34}, "largest_move_of_a_host_atom_angstrom": {"within 5 Å": 0.43, "beyond": 0.09}, "localised_orbitals": [{"eV": 0.57, "spin": "both", "filling": 0.0, "share_on_the_near_atoms": 0.54, "largest_shares": {"Ge52": 0.15, "Ge61": 0.14, "H188": 0.1, "Ge67": 0.03}}], "included_correction_for_periodic_images_eV": 0.05, "near_atoms_angstrom": {"H188": [-0.04, 0.02, -0.01], "Ge61": [0.03, -0.02, 1.65], "Ge52": [0.07, -0.01, -1.68], "Ge43": [-2.02, 1.13, -2.19], "Ge72": [0.08, 2.39, 2.1], "Ge71": [2.13, -1.2, 2.07], "Ge45": [0.04, -2.41, -2.14], "Ge67": [-2.06, -1.26, 2.16], "Ge44": [2.19, 1.18, -2.14], "Ge62": [-1.93, 3.42, 1.11], "Ge63": [-3.97, -0.08, 1.15], "Ge53": [-1.92, 3.44, -1.34], "Ge60": [2.06, -3.47, 1.11], "Ge54": [-3.98, -0.09, -1.33], "Ge59": [-2.0, -3.51, 1.16], "Ge58": [2.09, 3.48, 1.14], "Ge50": [-2.0, -3.5, -1.3]}}, "change of HSE06's formation energy in a cell of twice the area, eV": 0.0, "higher_forms_without_the_electronic_search": {"r²SCAN": [{"eV_higher": 0.07, "net_spin_moment_mu_B": 0, "new_bonds_angstrom": {"Ge61–H188": 1.65, "Ge71–H188": 1.65}, "broken_bonds_angstrom": {"Ge61–Ge71": 3.3}}, {"eV_higher": 0.1, "net_spin_moment_mu_B": 0, "new_bonds_angstrom": {"Ge45–H188": 1.66, "Ge52–H188": 1.65}, "broken_bonds_angstrom": {"Ge45–Ge52": 3.3}}]}}, {"charge": "0", "formation_energy_eV": {"HSE06": 1.74, "HISS": 1.81, "r²SCAN": 1.61}, "in_HSE06": {"net_spin_moment_mu_B": 1, "atoms": [{"atom": "H188", "bonds_angstrom": {"Ge61": 1.682, "Ge52": 1.705}, "bond_angles_degrees": [176.6], "iao_charge": -0.07}, {"atom": "Ge52", "bonds_angstrom": {"H188": 1.705, "Ge43": 2.418, "Ge45": 2.423, "Ge44": 2.439}, "bond_angles_degrees": [99.5, 101.0, 103.8, 113.5, 116.8, 118.1], "iao_charge": 0.03, "iao_charge_in_the_clean_stack": 0.0}, {"atom": "Ge61", "bonds_angstrom": {"H188": 1.682, "Ge71": 2.427, "Ge72": 2.442, "Ge67": 2.457}, "bond_angles_degrees": [99.7, 100.7, 102.2, 114.5, 116.8, 118.3], "iao_charge": 0.03, "iao_charge_in_the_clean_stack": 0.0}], "new_bonds_angstrom": {"Ge52–H188": 1.71, "Ge61–H188": 1.68}, "broken_bonds_angstrom": {"Ge52–Ge61": 3.39}, "largest_move_of_a_host_atom_angstrom": {"within 5 Å": 0.46, "beyond": 0.12}, "hirshfeld_spins": {"Ge52": 0.22, "Ge61": 0.21}, "hyperfine_couplings_MHz": [{"atom": "Ge52", "isotope": "Ge-73", "isotropic": -90.1, "principal_values": [-117.5, -76.5, -76.2]}, {"atom": "Ge61", "isotope": "Ge-73", "isotropic": -90.2, "principal_values": [-116.7, -77.2, -76.8]}, {"atom": "H188", "isotope": "H-1", "isotropic": -64.0, "principal_values": [-81.1, -80.9, -30.1]}, {"atom": "Ge35", "isotope": "Ge-73", "isotropic": -27.4, "principal_values": [-28.4, -27.3, -26.4]}], "localised_orbitals": [{"eV": 0.44, "spin": "up", "filling": 1.0, "share_on_the_near_atoms": 0.58, "largest_shares": {"Ge52": 0.17, "Ge61": 0.16, "H188": 0.11}}], "included_correction_for_periodic_images_eV": 0.0, "near_atoms_angstrom": {"H188": [0.0, 0.0, 0.0], "Ge61": [0.01, -0.03, 1.68], "Ge52": [0.09, 0.0, -1.7], "Ge43": [-1.99, 1.13, -2.21], "Ge72": [0.07, 2.37, 2.13], "Ge71": [2.1, -1.19, 2.1], "Ge45": [0.04, -2.37, -2.17], "Ge67": [-2.06, -1.25, 2.19], "Ge44": [2.18, 1.18, -2.18], "Ge62": [-1.91, 3.42, 1.11], "Ge63": [-3.96, -0.08, 1.15], "Ge53": [-1.92, 3.43, -1.34], "Ge60": [2.06, -3.45, 1.11], "Ge54": [-3.96, -0.07, -1.33], "Ge59": [-1.99, -3.5, 1.17], "Ge58": [2.07, 3.47, 1.14], "Ge50": [-1.98, -3.48, -1.31]}}, "change of HSE06's formation energy in a cell of twice the area, eV": -0.01, "higher_forms_without_the_electronic_search": {"HSE06": [{"eV_higher": 0.24, "net_spin_moment_mu_B": 1, "new_bonds_angstrom": {"Ge44–H188": 1.65}}], "r²SCAN": [{"eV_higher": 0.05, "net_spin_moment_mu_B": 1, "new_bonds_angstrom": {"Ge44–H188": 1.7, "Ge52–H188": 1.68}, "broken_bonds_angstrom": {"Ge44–Ge52": 3.38}}, {"eV_higher": 0.24, "net_spin_moment_mu_B": 1, "new_bonds_angstrom": {"Ge43–H188": 1.61, "Ge52–H188": 1.8}, "broken_bonds_angstrom": {"Ge43–Ge52": 3.41}}, {"eV_higher": 0.29, "net_spin_moment_mu_B": 1, "new_bonds_angstrom": {"Ge52–H188": 1.65}}, {"eV_higher": 0.33, "net_spin_moment_mu_B": 1, "new_bonds_angstrom": {"Ge61–H188": 1.66}}]}}, {"charge": "−1", "formation_energy_eV": {"HSE06": 1.86, "HISS": 2.17, "r²SCAN": 1.65}, "in_HSE06": {"net_spin_moment_mu_B": 0, "atoms": [{"atom": "H188", "bonds_angstrom": {"Ge44": 1.648}, "iao_charge": -0.17}], "new_bonds_angstrom": {"Ge44–H188": 1.65}, "largest_move_of_a_host_atom_angstrom": {"within 5 Å": 0.61, "beyond": 0.23}, "included_correction_for_periodic_images_eV": 0.01, "near_atoms_angstrom": {"Ge61": [0.0, -0.04, 1.22], "Ge52": [-0.06, -0.08, -1.25], "H188": [2.04, 1.13, 0.18], "Ge44": [2.06, 1.13, -1.46], "Ge72": [0.07, 2.31, 1.99], "Ge71": [2.05, -1.16, 1.99], "Ge43": [-2.0, 1.09, -2.14], "Ge67": [-2.01, -1.23, 2.09], "Ge45": [0.0, -2.36, -2.1], "Ge62": [-1.93, 3.43, 1.1], "Ge63": [-3.97, -0.09, 1.14], "Ge53": [-1.94, 3.42, -1.34], "Ge60": [2.06, -3.45, 1.11], "Ge59": [-2.02, -3.51, 1.15], "Ge54": [-4.0, -0.07, -1.34], "Ge58": [2.07, 3.52, 1.14], "Ge50": [-2.01, -3.53, -1.31]}}, "change of HSE06's formation energy in a cell of twice the area, eV": 0.02, "higher_forms_without_the_electronic_search": {"HSE06": [{"eV_higher": 0.08, "net_spin_moment_mu_B": 0, "new_bonds_angstrom": {"Ge61–H188": 1.65}, "broken_bonds_angstrom": {"Ge61–Ge67": 2.89}}], "r²SCAN": [{"eV_higher": 0.08, "net_spin_moment_mu_B": 0, "new_bonds_angstrom": {"Ge61–H188": 1.64}, "broken_bonds_angstrom": {"Ge61–Ge67": 2.88}}, {"eV_higher": 0.69, "net_spin_moment_mu_B": 0, "new_bonds_angstrom": {"Ge52–H188": 1.55}, "broken_bonds_angstrom": {"Ge44–Ge52": 3.94}}, {"eV_higher": 0.73, "net_spin_moment_mu_B": 0, "new_bonds_angstrom": {"Ge44–H188": 1.55}, "broken_bonds_angstrom": {"Ge44–Ge52": 3.94}}]}}], "agreement_of_the_functionals": {"formation_energies_of_one_sign": "3 of 3"}, "run_times": ["r²SCAN relaxation in our DFT code (187 atoms): 116 s on 16 vCPUs (AMD EPYC).", "search of the defect's forms with the learned potential PET-MAD, 2 runs (188 atoms): 147 to 256 s each on 16 vCPUs (AMD EPYC).", "r²SCAN single point with a search for lower states in our DFT code (187 atoms): 158 s on 16 vCPUs (AMD EPYC).", "r²SCAN rough single points on the proposed forms in our DFT code, 7 runs (188 atoms): 38 to 222 s each on 16 vCPUs (AMD EPYC 9755).", "r²SCAN relaxation in our DFT code, 29 runs (187 to 188 atoms): 12 to 20 s each on one H100.", "relaxations with a learned potential, and not DFT, 6 runs (188 atoms): 5 to 9 s each on one shared H100.", "r²SCAN single point with a search for lower states in our DFT code, 3 runs (188 atoms): 12 to 15 s each on one H100.", "HSE06 relaxation in our DFT code (187 atoms): 456 s on 16 vCPUs (AMD EPYC).", "HSE06 single point with a search for lower states in our DFT code, 7 runs (187 to 188 atoms): 40 to 45 s each on one H100.", "HSE06 relaxation in our DFT code, 8 runs (188 to 375 atoms): 17 to 83 s each on one H100.", "HISS single point with a search for lower states in our DFT code, 3 runs (188 atoms): 56 s each on one H100.", "HISS single point with a search for lower states in our DFT code (187 atoms): 71 s on one H200.", "TASK single point with a search for lower states in our DFT code, 3 runs (188 atoms): 13 to 16 s each on one H100.", "TASK single point with a search for lower states in our DFT code (187 atoms): 157 s on 16 vCPUs (AMD EPYC).", "HSE06 relaxation in our DFT code (374 atoms): 2,540 s on 60 vCPUs (Intel Xeon)."]}